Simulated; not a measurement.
{"formula": "Ca2AgGa6Sn", "space_group": "P-4m2", "property": "optical response and colour of a metal", "method": {"name": "r²SCAN", "program": "dft", "known_error": "In our tests on 21 metals, its reflectance near 633 nm missed the measured one by 4 percentage points in the median, but by 19 to 28 in copper, TiN and AuAl₂, and in an earlier test by 38 in VN."}, "notes": ["The spectrum is that of independent particles, without local fields or spin–orbit coupling. The free electrons' damping isn't calculated, but taken as 0.1 eV. The transitions between bands are smeared by 0.1 eV, and their lifetimes, which would smooth peaks and dips, are left out.", "A reflectance is a flat surface's at normal incidence, and the colour is that of its mirror reflection in daylight. They and ε are means over polarisations. The film is free-standing and has that mean ε, and the sunlight is AM1.5G. The sphere is far smaller than the wavelength, and a value for a range is a mean over photon energy.", "The lowest plasmon is taken as the first energy at which ε₁ rises through zero with an ε₂ under 2, or under 5 if that zero is sharp. The strongest peak of energy loss can lie far higher. Over 8 eV ε₁ often grazes zero, so the plasmon can be many eV wide, and another zero could have counted. Its energy hasn't been tested against measurement.", "The remaining notes are on the crystal's structure and ground state.", "r²SCAN puts grey tin, the reference for Sn, about 0.1 eV per atom too far below white tin, the metal (against the real difference in Mehl et al., arXiv:2010.07168). So a metal's formation energy can be about 0.1 eV too high for each Sn atom, as our fit to measured intermetallics also finds, with a wide scatter. That changes its energy above the hull only where elemental Sn is a competing phase."], "values": {"unscreened_plasma_energy_of_free_electrons_eV": 4.69, "least_unscreened_plasma_energy_over_polarisations_eV": 1.98, "polarisation_of_plasmon_and_onset": "across c", "lowest_plasmon_eV": 13.04, "interband_onset_eV": null, "reflectance_percent": {"450 nm": 61, "550 nm": 58, "633 nm": 57, "650 nm": 58}, "permittivity_at_633_nm": {"ε1": 0.71, "ε2": 26}, "interband_ε2": {"0.5 eV": 29, "0.75 eV": 29, "1 eV": 29, "1.25 eV": 31, "1.5 eV": 29, "2 eV": 25, "3 eV": 19, "5 eV": 5.7}, "colour_CIELAB": {"L*": 81, "a*": -1, "b*": -3, "C*": 3}, "sunlight_absorbed_by_an_opaque_piece_percent": 38, "daylight_through_a_10_nm_film_percent": 16, "width_of_hyperbolic_range_eV": 0.39, "absorption_of_a_small_sphere_in_water_um2_per_um3": {"400 to 700 nm": 11, "700 to 1350 nm": 4.8}, "mean_interband_ε2_from_800_to_2500_nm": 29}, "structure": {"cell": {"a": 4.355, "c": 10.964}, "sites": [["Ca", "2g", 0, 0.5, 0.2618], ["Ag", "1a", 0, 0, 0], ["Ga", "1c", 0.5, 0.5, 0.5], ["Ga", "1d", 0, 0, 0.5], ["Ga", "2g", 0, 0.5, 0.6291], ["Ga", "2g", 0, 0.5, 0.8513], ["Sn", "1b", 0.5, 0.5, 0]], "relaxed_in": "r²SCAN", "starting_structure": "a calculated one, made by putting other elements into a structure from the Materials Project or the Crystallography Open Database and relaxing it with the learned potential PET-OMat"}, "ground_state": {"method": "r²SCAN", "program": "dft", "energy_above_hull_meV_per_atom": 28, "magnetic_order": "none"}, "notes_on_the_results": {"notes": ["The free electrons' plasma energy is 4.69 eV (5.6 across c and 2.0 along c). The plasmon is given for light polarised across c, where the crystal conducts best. That polarisation's ε₁ first rises through zero at 1.40 eV, but with an ε₂ of 23 that is too damped to count as a plasmon. The lowest zero that is sharp, or has little loss, is the plasmon at 13.04 eV.", "Up to 8 eV, the mean ε₂ of the transitions between bands has a local peak of 31 at 1.3 eV. For light polarised across c, the ε₂ of the transitions between bands is already over 1 at 0.3 eV, the lowest energy that is looked at, so no onset is given. A clear window, in which it stays under 1 just above the plasmon, is looked for only where the plasmon lies under 5 eV.", "At 633 nm, by axis, ε is 1.9 + 25i across c and −1.7 + 28i along c. Depending on the polarisation, it reflects 56% across c and 60% along c, a contrast of 4 points.", "The absorption of a small sphere of it in water has no strong, clear peak between 0.5 and 5 eV, but rises to 82 μm² per μm³ by 5 eV. The sphere's plasmon needs ε₁ near −3.5 and a small ε₂.", "From 0.38 eV to 0.77 eV the crystal is hyperbolic: ε₁ is negative for one polarisation and positive for another, and in both larger in size than ε₂. The loss matters least at 0.43 eV, where ε is −134 + 75i across c and 31 + 18i along c. Its lower end is set by the positive ε₁, and just beyond it ε is 21 + 21i along c. Its upper end is set by the negative ε₁, and just beyond it ε is −30 + 31i across c."]}, "run_times": {"this_property": ["r²SCAN single point with independent-particle optics (10 atoms, 294 k-points, 147-point k-mesh for the optics, 136 bands, k·p interpolation between the k-points): 1.7 min on 4 vCPUs (AMD EPYC)."]}}